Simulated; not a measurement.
{"material": "amorphous Sb₃₆As₁₄Se₅₀", "nominal_atomic_percent": {"As": 14.0, "Sb": 36.0, "Se": 50.0}, "how_its_cells_were_made": "A learned potential (a NEP) cooled 6 melts of about 100 atoms (starting temperature 1200 K) at 0.7 K/ps, under 0.3 GPa, and another, PET-MAD, annealed them. VASP, in r²SCAN+rVV10 without spin, then relaxed each glass's atoms and volume at 0 K. The melts were cooled under a load, which was chosen to bring six trial glasses near their measured densities. So fast a quench leaves more disorder than a real glass has, and the composition may really crystallise or unmix.", "cell": "Number 5 of 6. One cell's values scatter about the glass's.", "atoms_in_the_cell": {"As": 14, "Sb": 36, "Se": 50}, "structure": {"method": "A learned potential's quench, last relaxed in r²SCAN+rVV10 by our DFT code.", "cubic_cell_side_angstrom": 14.376, "positions_angstrom": {"As": [[12.12, 4.1, 7.51], [5.41, 5.24, 6.86], [4.73, 6.69, 8.72], [6.86, 0.7, 0.08], [7.38, 6.56, 6.06], [13.64, 0.5, 0.95], [4.68, 8.84, 7.59], [8.32, 13.33, 13.43], [9.05, 1.33, 1.12], [6.08, 8.65, 5.54], [9.12, 4.3, 11.43], [13.92, 6.74, 7.32], [7.1, 5.33, 3.9], [2.69, 9.22, 13.43]], "Sb": [[11.61, 7.93, 6.72], [9.87, 13.42, 2.27], [10.15, 13.87, 10.1], [1.76, 0.72, 1.96], [1.69, 12.08, 4.09], [2.64, 11.72, 14.37], [11.2, 6.83, 1.9], [3.01, 4.13, 0.32], [11.33, 3.08, 12.69], [11.99, 10.4, 0.81], [10.0, 6.19, 8.43], [4.8, 8.11, 0.33], [14.1, 8.71, 4.08], [10.78, 1.78, 7.04], [6.97, 1.59, 7.01], [11.01, 11.87, 6.91], [5.92, 10.53, 9.37], [0.4, 1.72, 8.49], [6.42, 11.58, 0.93], [9.53, 3.63, 3.65], [14.01, 4.51, 5.69], [14.04, 11.32, 10.02], [4.61, 4.25, 4.02], [2.58, 8.21, 10.97], [7.04, 12.14, 4.73], [13.65, 5.08, 9.5], [12.49, 14.26, 3.24], [1.01, 7.5, 0.26], [3.49, 0.06, 6.59], [1.65, 8.62, 7.27], [10.86, 9.34, 11.93], [13.25, 3.32, 1.57], [7.16, 4.92, 0.17], [3.28, 13.48, 10.72], [7.09, 6.9, 10.89], [0.43, 1.64, 12.38]], "Se": [[14.18, 11.01, 5.51], [1.56, 13.73, 8.26], [1.67, 3.2, 6.76], [9.15, 13.8, 4.73], [6.01, 13.89, 2.03], [3.13, 6.83, 1.89], [2.85, 1.67, 13.7], [7.36, 3.07, 12.31], [6.03, 9.13, 11.66], [1.0, 12.82, 11.88], [11.25, 9.3, 3.05], [10.52, 5.94, 4.29], [5.52, 1.92, 4.74], [9.21, 1.81, 9.16], [1.85, 6.06, 12.22], [7.09, 6.95, 2.16], [5.11, 5.83, 13.17], [2.27, 8.07, 4.84], [3.68, 11.96, 5.77], [7.54, 13.42, 11.26], [12.02, 2.32, 4.16], [0.08, 8.8, 10.64], [11.8, 9.84, 8.47], [13.66, 6.08, 2.44], [5.18, 3.28, 1.6], [12.55, 8.3, 13.72], [12.45, 1.86, 10.69], [9.54, 10.16, 13.97], [11.65, 6.29, 10.51], [8.97, 6.37, 12.85], [7.78, 10.17, 6.37], [4.21, 10.66, 1.94], [10.34, 0.64, 13.56], [1.04, 0.17, 4.59], [0.44, 9.79, 1.84], [13.83, 4.04, 13.31], [7.79, 10.53, 2.9], [8.97, 3.59, 6.21], [8.65, 8.31, 9.35], [4.62, 12.55, 12.97], [1.92, 2.51, 10.43], [1.58, 3.3, 2.57], [10.67, 4.17, 0.79], [8.93, 12.33, 8.4], [3.38, 11.1, 9.65], [12.29, 13.7, 8.22], [2.38, 6.31, 8.4], [6.06, 3.6, 8.45], [5.5, 14.02, 8.21], [12.08, 11.68, 11.75]]}}, "density": {"method": "The volume that VASP's r²SCAN+rVV10 gave after the learned potential's quench.", "known_error": "It was about 4% under the measured density in 32 chalcogenide glasses and films.", "g_per_cm3": 5.24}, "thermal_conductivity": {"method": "Calculated by the harmonic theory of Allen and Feldman, in r²SCAN+rVV10 without spin, by our plane-wave PAW DFT code. That relaxed the cell's atoms again at its volume, to 0.003 eV/Å, and found its force constants by perturbation theory, at 300 eV and Γ. They were interpolated to 4×4×4 wavevectors. The long-ranged forces of the Born charges are left out in this cell, where the filled and empty levels at that k-point, which may be a defect's, lie within 0.5 eV, and the levels there are smeared by 0.05 eV. A mode's diffusivity sums its couplings to the others by the heat flux, and we gave that sum's delta function a Gaussian's standard deviation of 0.34 meV, which is four spacings of the lower half of the modes. The modes have Bose–Einstein statistics, and the structure is frozen at every temperature. Anharmonicity, the long free paths of sound waves, any electrons' heat and a film's interfaces are left out.", "known_error": "It usually reads low, and it failed its check on changes. For about 35 chalcogenide glasses and films at room temperature, it gave a median of about 0.75 of the measured value, and 0.6 to 1.15 for eight in ten. Most bulk selenides read about 0.7, as did Ge₂Sb₂Te₅, the best-measured film, while one laboratory's films and two Te-rich glasses mostly read high. It followed the changes among bulk Ge–Ga–Se glasses, but among like tellurides it did worse than assuming none. Other temperatures are unchecked, and many such glasses soften or crystallise below 600 K.", "at_300_k_w_per_m_k": 0.174, "along_x_y_and_z_at_300_k_w_per_m_k": [0.178, 0.165, 0.181], "by_temperature_w_per_m_k": {"100 K": 0.157, "150 K": 0.167, "200 K": 0.171, "250 K": 0.173, "300 K": 0.174, "400 K": 0.176, "500 K": 0.176, "600 K": 0.176}}, "run_times": ["r²SCAN+rVV10 relaxation, perturbation theory and Allen–Feldman sums in our DFT code (100 atoms): 949 s on 16 vCPUs (AMD EPYC)."]}